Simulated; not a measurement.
{"formula": "La2FeIr4P3", "space_group": "P-4m2", "property": "altermagnetism and spin splitting", "method": {"name": "r²SCAN", "program": "dft", "known_error": "Its classing of a given order agreed with a second analysis for all 137 antiferromagnets in our tests, so it is as sure as the calculated order and structure."}, "notes": ["These values belong to the calculated collinear order, which may well not be the real one, and another order would have others.", "In the calculated order, spins are opposed in half of the Fe–Fe pairs at 4.14 Å and in all at 5.85 Å. The real crystal's pattern can be another.", "The values leave out spin–orbit coupling.", "The remaining notes are on the crystal's structure and ground state.", "r²SCAN puts the magnetic metals Cr, Fe and Co too low in energy beside many of their compounds, so one that has been made can seem unstable, most of all where that element is among its competing phases.", "r²SCAN can give a metal moments that are too large, or that the real one lacks, and can choose the wrong order."], "structure": {"cell": {"a": 4.138, "c": 9.948}, "sites": [["La", "2g", 0, 0.5, 0.246], ["Fe", "1a", 0, 0, 0], ["Ir", "1c", 0.5, 0.5, 0.5], ["Ir", "1d", 0, 0, 0.5], ["Ir", "2g", 0, 0.5, 0.8736], ["P", "1b", 0.5, 0.5, 0], ["P", "2g", 0, 0.5, 0.6362]], "relaxed_in": "r²SCAN", "starting_structure": "a calculated one from the Alexandria database"}, "values": {"is_altermagnet": false, "largest_spin_moment_within_a_sphere_μB": 2.82}, "ground_state": {"method": "r²SCAN", "program": "dft", "energy_above_hull_meV_per_atom": 49, "magnetic_order": "antiferromagnetic"}, "notes_on_the_results": {"notes": ["It isn't an altermagnet, since a translation takes one spin's atoms to the other's, which makes the two spins' bands the same at every k-point. None of the orders that were searched is one."]}}